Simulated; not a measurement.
{"formula": "C5H9LiO2", "space_group": "P2_1/c", "property": "one free layer's structure and bands, and the energy to peel it off the crystal", "method": {"name": "r²SCAN+rVV10, with HSE06 for the gap that is marked so", "program": "dft", "known_error": "In our tests its exfoliation energies lay within the wide scatter of measurements for three crystals and 35% under the one measurement for a fourth, the gaps of 11 monolayers were on average a fifth narrower than tunnelling spectra give on a substrate (which itself narrows them), and the ionisation energies of three dichalcogenides were within 0.15 eV of the usual values on a substrate, so that with the narrow gaps their affinities came out 0.4 to 0.6 eV too large, while wide-gap BN's ionisation energy was 1.5 eV too small. Those tests were all without HSE06."}, "notes": ["The layer's values leave out spin–orbit coupling.", "The shortest contact between the crystal's layers is H–H.", "The layer was relaxed with about 14 Å of vacuum between its images, keeping its symmetry, and wasn't tested for distortions or unstable vibrations. Its cell is converged to about 0.3% by its stress, with any steps made between relaxations in fixed cells.", "The space group and the ground state are the bulk crystal's, as are the sizes of the errors in the later notes, though their warnings about the method hold for the layer too.", "The remaining notes are on the crystal's structure and ground state.", "The gap in r²SCAN+rVV10 is typically 20 to 30% too narrow, by our tests."], "caution": "Some of these results are doubtful; see the notes after them.", "values": {"exfoliation_energy_meV_per_Å2": 9.9, "exfoliation_energy_meV_per_atom": 6, "layer_band_gap_eV": 5.72, "layer_gap_is_direct": true, "layer_valence_top_at": "Γ", "layer_conduction_bottom_at": "Γ", "layer_band_gap_hse06_eV": 6.64, "layer_ionisation_energy_eV": 6.38, "layer_electron_affinity_eV": 0.66, "layer_magnetic_order": "none", "layer_thickness_between_outermost_nuclei_Å": 13.45, "layer_strain_when_freed_percent": {"least": 0.1, "greatest": 0.4}, "layer_spacing_in_the_crystal_Å": 14.08, "shortest_contact_between_layers_Å": 2.37}, "structure": {"free_layer": {"layer_group_in_its_standard_setting": "p2_1/b11", "cell": {"a": 4.895, "b": 8.343, "gamma": 90.0}, "columns": ["element", "x", "y", "height_Å"], "atoms": [["Li", 0.1, 0.8548, -0.049], ["Li", 0.4, 0.3549, -0.049], ["Li", 0.6, 0.6452, 0.049], ["Li", 0.9, 0.1451, 0.049], ["H", 0.6176, 0.2735, -6.725], ["H", 0.8824, 0.7735, -6.725], ["H", 0.6603, 0.6162, -6.262], ["H", 0.8397, 0.1162, -6.262], ["H", 0.6328, 0.8044, -5.475], ["H", 0.8672, 0.3044, -5.475], ["H", 0.1217, 0.5753, -5.24], ["H", 0.3783, 0.0753, -5.24], ["H", 0.1048, 0.7636, -4.477], ["H", 0.3952, 0.2636, -4.477], ["H", 0.7008, 0.4917, -3.946], ["H", 0.7992, 0.9917, -3.946], ["H", 0.7025, 0.6765, -3.132], ["H", 0.7975, 0.1765, -3.132], ["H", 0.1872, 0.4425, -3.054], ["H", 0.3128, 0.9425, -3.054], ["H", 0.158, 0.6185, -2.136], ["H", 0.342, 0.1185, -2.136], ["H", 0.658, 0.8815, 2.136], ["H", 0.842, 0.3815, 2.136], ["H", 0.6872, 0.0575, 3.054], ["H", 0.8128, 0.5575, 3.054], ["H", 0.2025, 0.8235, 3.132], ["H", 0.2975, 0.3235, 3.132], ["H", 0.2008, 0.0083, 3.946], ["H", 0.2992, 0.5083, 3.946], ["H", 0.6048, 0.7364, 4.477], ["H", 0.8952, 0.2364, 4.477], ["H", 0.6217, 0.9247, 5.24], ["H", 0.8783, 0.4247, 5.24], ["H", 0.1328, 0.6956, 5.475], ["H", 0.3672, 0.1956, 5.475], ["H", 0.1603, 0.8838, 6.262], ["H", 0.3397, 0.3838, 6.262], ["H", 0.1176, 0.2265, 6.725], ["H", 0.3824, 0.7265, 6.725], ["C", 0.7218, 0.2175, -5.88], ["C", 0.7782, 0.7175, -5.88], ["C", 0.5212, 0.1625, -4.81], ["C", 0.9788, 0.6625, -4.81], ["C", 0.6637, 0.0881, -3.607], ["C", 0.8363, 0.5881, -3.607], ["C", 0.0369, 0.5215, -2.585], ["C", 0.4631, 0.0215, -2.585], ["C", 0.5952, 0.9305, -1.45], ["C", 0.9048, 0.4305, -1.45], ["C", 0.0952, 0.5695, 1.45], ["C", 0.4048, 0.0695, 1.45], ["C", 0.5369, 0.9785, 2.585], ["C", 0.9631, 0.4785, 2.585], ["C", 0.1637, 0.4119, 3.607], ["C", 0.3363, 0.9119, 3.607], ["C", 0.0212, 0.3375, 4.81], ["C", 0.4788, 0.8375, 4.81], ["C", 0.2217, 0.2825, 5.88], ["C", 0.2783, 0.7825, 5.88], ["O", 0.6595, 0.4604, -1.159], ["O", 0.8405, 0.9604, -1.159], ["O", 0.0474, 0.3279, -0.829], ["O", 0.4526, 0.8279, -0.829], ["O", 0.5474, 0.1721, 0.829], ["O", 0.9526, 0.6721, 0.829], ["O", 0.1595, 0.0396, 1.159], ["O", 0.3405, 0.5396, 1.159]], "relaxed_in": "r²SCAN+rVV10"}, "bulk_crystal": {"cell": {"a": 14.183, "b": 4.891, "c": 8.311, "beta": 96.84}, "sites": [["Li", "4e", 0.0036, 0.0998, 0.1459], ["H", "4e", 0.1488, 0.155, 0.4063], ["H", "4e", 0.214, 0.196, 0.5954], ["H", "4e", 0.2235, 0.7015, 0.3696], ["H", "4e", 0.2825, 0.7142, 0.566], ["H", "4e", 0.3143, 0.1056, 0.291], ["H", "4e", 0.3686, 0.1415, 0.4902], ["H", "4e", 0.3898, 0.6336, 0.2803], ["H", "4e", 0.4481, 0.6898, 0.4769], ["H", "4e", 0.4754, 0.6034, 0.8144], ["C", "4e", 0.1027, 0.5948, 0.0889], ["C", "4e", 0.182, 0.0401, 0.5118], ["C", "4e", 0.2563, 0.6573, 0.9621], ["C", "4e", 0.3397, 0.5106, 0.9006], ["C", "4e", 0.4178, 0.7077, 0.8657], ["O", "4e", 0.0585, 0.047, 0.6833], ["O", "4e", 0.083, 0.6587, 0.5561]], "relaxed_in": "r²SCAN+rVV10", "starting_structure": "a measured one from the Crystallography Open Database"}}, "ground_state": {"method": "r²SCAN+rVV10", "program": "dft", "energy_above_hull_meV_per_atom": 51, "magnetic_order": "none"}, "notes_on_the_results": {"notes": ["Where the edges lie is less sure than the gap, since other valleys may come close.", "In HSE06, by the DFT code, at the same positions and without spin–orbit coupling, the layer's gap is 6.64 eV, direct or nearly so. The crystal's gap in HSE06 is 7.08 eV.", "The lowest empty level lies so near the vacuum's that it may be a diffuse state, which spreads out from the layer's faces. Its depth, and so the gap and the affinity, can depend much on the functional."]}, "run_times": {"this_property": ["r²SCAN+rVV10 single point, 11 runs (68 atoms): from 8 s to 12 s (both of those: 30 k-points) on 16 vCPUs (AMD EPYC), summing to 1.9 min.", "r²SCAN+rVV10 relaxation in a fixed cell, 6 runs (68 atoms): from 18 s (30 k-points, 7 steps) to 34 s (15 k-points, cell with vacuum, 9 steps) on 16 vCPUs (AMD EPYC), summing to 2.4 min.", "r²SCAN+rVV10 single point with band energies, 2 runs (68 atoms, 15 k-points, cell with vacuum): 16 s (bands at 10 k-points) and 27 s (bands at 32 k-points) on 16 vCPUs (AMD EPYC).", "HSE06 single point (68 atoms, 6 k-points, cell with vacuum): 24 s on 32 vCPUs (AMD EPYC).", "HSE06 single point with band energies (68 atoms, 12 k-points, bands at 1 k-point): 23 s on 16 vCPUs (AMD EPYC).", "Together these used 99 vCPU-minutes."]}}